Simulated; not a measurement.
{"material": "ZrSe₂ on PdSe₂", "family": "stacked monolayers of transition-metal dichalcogenides", "design": {"first": "PdSe2", "second": "ZrSe2"}, "what": "The band offsets of one monolayer on another. The barrier for an electron is the second sheet's conduction edge less the first's, and for a hole the first's valence edge less the second's. Where a sheet's two faces are of different elements, the one named last faces the other sheet. A polar sheet's free structure may be given either way up. No sheet's stability was tested. Structures are Cartesian, in Å.", "method": "The programs are VASP 6.6.1 (our patched build r9) and our DFT code, both without spin polarisation. Each free sheet is relaxed in r²SCAN+rVV10 in VASP, within its structure type, after a rough relaxation in PBEsol. Its band edges against the vacuum are from HSE06 in VASP, plus a shift by spin–orbit coupling. Its r²SCAN edges, which are given for comparison, are also VASP's, without the coupling. For PdSe₂, the spin–orbit shift is from r²SCAN in VASP. For ZrSe₂, the spin–orbit shift is from r²SCAN in VASP. A slightly strained common cell gives the spacing, the binding and the dipole that joining makes, which is added to the offsets. The stack is relaxed in r²SCAN+rVV10 in VASP, with no dipole correction, and then in our DFT code, with a dipole correction, to forces of 0.03 eV/Å. Its binding and dipole are from single points in r²SCAN+rVV10 in our DFT code, with a dipole correction and without spin–orbit coupling. The common cell stands for a twisted or incommensurate stack, on which the spacing and binding depend. The sheets' mixing of states and screening of each other are left out, as are excitons, and an alloy is one ordered cell. The check against measurements used only VASP, with spin–orbit shifts from r²SCAN, so the steps in our DFT code are untested against measurement.", "check_against_measurements": {"summary": "Five measured barriers for electrons, all between dichalcogenides of Mo, W or Pt, were missed by 0.07 eV on average, and the difference between two that share a sheet by 0.13 eV, against 0.29 for predicting no change. Three are differences of excitons' energies that neglect their binding, so are probably too small (Baranowski 2017, Catanzaro 2023, Zhao 2024), one is converted from a valence offset (Li 2021, with Goryca 2019's gaps), and the only one from tunnelling spectra was missed by 0.26 eV (Zhang 2025). No polar sheet, no sheet of Zr, Hf or Pd, and no gap or binding energy was checked.", "properties": {"barrier for electrons": {"bar": "missed, with only five measured junctions and four independent changes, where it asks for six of each (their error in a change was 0.13 eV, against 0.29 for predicting none)", "least_change_taken_as_resolved": "0.3 eV"}}, "failed": {"barrier for holes": "an error in a change of 1.12 eV, against a bar of 0.35 and 1.07 for predicting no change, mostly through three doubtful measurements among nine"}}, "caution": "Some of these results are doubtful; see the notes after them.", "first": {"name": "PdSe2", "formula": "PdSe2", "structure_type": "pentagons, like PdSe₂", "edges_against_the_facing_vacuum_eV": {"r2SCAN": {"valence": -5.602, "conduction": -3.962}, "HSE06": {"valence": -6.01, "conduction": -3.734}, "HSE06_with_spin_orbit_shift": {"valence": -6.001, "conduction": -3.749}}, "edges_in_this_cell's_zone": ["0.42 Å⁻¹ from Γ", "0.58 Å⁻¹ from Γ"], "gap_eV": 2.252, "least_direct_gap_eV": 2.351, "vacuum_rise_from_far_to_facing_side_eV": 0.0, "before_relaxing": {"symbols": ["Pd", "Pd", "Se", "Se", "Se", "Se"], "cell": [[5.7498, 0.0, 0.0], [0.0, 5.8793, 0.0], [0.0, 0.0, 15.3986]], "positions": [[0.0, 0.0, 7.6993], [2.8749, 2.93965, 7.6993], [2.242422, -0.67612, 7.0], [-2.242422, 0.67612, 8.3986], [0.632478, 2.26353, 7.0], [-0.632478, -2.26353, 8.3986]]}, "relaxed": {"symbols": ["Pd", "Pd", "Se", "Se", "Se", "Se"], "cell": [[5.646176, 0.0, 0.0], [0.0, 5.847984, 0.0], [0.0, 0.0, 15.520992]], "positions": [[0.0, 0.0, 7.760496], [2.823088, 2.923992, 7.760496], [2.21653, 5.15414, 7.0], [3.429645, 0.693845, 8.520992], [0.606557, 2.230148, 7.0], [5.039618, 3.617837, 8.520992]]}}, "second": {"name": "ZrSe2", "formula": "ZrSe2", "structure_type": "octahedra, like CdI₂", "edges_against_the_facing_vacuum_eV": {"r2SCAN": {"valence": -5.984, "conduction": -5.126}, "HSE06": {"valence": -6.212, "conduction": -4.981}, "HSE06_with_spin_orbit_shift": {"valence": -6.053, "conduction": -4.978}}, "edges_in_this_cell's_zone": ["Γ", "M"], "gap_eV": 1.075, "least_direct_gap_eV": 1.757, "vacuum_rise_from_far_to_facing_side_eV": -0.0, "before_relaxing": {"symbols": ["Se", "Zr", "Se"], "cell": [[3.8896, 0.0, 0.0], [-1.9448, 3.368492, 0.0], [0.0, 0.0, 17.069465]], "positions": [[0.0, 2.245662, 7.0], [0.0, 0.0, 8.534733], [1.9448, 1.122831, 10.069465]]}, "relaxed": {"symbols": ["Se", "Zr", "Se"], "cell": [[3.796468, 0.0, 0.0], [-1.898234, 3.287837, 0.0], [0.0, 0.0, 17.132523]], "positions": [[-0.0, 2.191892, 7.0], [-0.0, 0.0, 8.566262], [1.898234, 1.095946, 10.132523]]}}, "alignment": "type I, with both carriers lowest in ZrSe₂", "barriers_from_first_into_second_eV": {"electron": -1.177, "hole": -0.0}, "stack": {"principal_strains": [[-0.013, -0.0146], [0.0153, 0.0135]], "spacing_A": 3.192, "rigid_binding_meV_per_A2": 14.85, "rise_of_second_sheet_by_the_dipole_eV": 0.052, "before_relaxing": {"symbols": ["Pd", "Pd", "Se", "Se", "Se", "Se", "Pd", "Pd", "Se", "Se", "Se", "Se", "Pd", "Pd", "Se", "Se", "Se", "Se", "Pd", "Pd", "Se", "Se", "Se", "Se", "Pd", "Pd", "Se", "Se", "Se", "Se", "Pd", "Pd", "Se", "Se", "Se", "Se", "Se", "Zr", "Se", "Se", "Zr", "Se", "Se", "Zr", "Se", "Se", "Zr", "Se", "Se", "Zr", "Se", "Se", "Zr", "Se", "Se", "Zr", "Se", "Se", "Zr", "Se", "Se", "Zr", "Se", "Se", "Zr", "Se", "Se", "Zr", "Se", "Se", "Zr", "Se", "Se", "Zr", "Se", "Se", "Zr", "Se", "Se", "Zr", "Se"], "cell": [[11.543704, 0.0, 0.0], [-5.771852, 16.690724, 0.0], [0.0, 0.0, 21.929515]], "positions": [[0.0, 11.127149, 7.760496], [2.885926, 8.345362, 7.760496], [5.087041, 8.943046, 7.0], [0.684812, 7.747679, 8.520992], [2.201115, 10.529466, 7.0], [3.570738, 6.161259, 8.520992], [5.771852, 11.127149, 7.760496], [-2.885926, 8.345362, 7.760496], [-0.684811, 8.943046, 7.0], [6.456664, 7.747679, 8.520992], [-3.570737, 10.529466, 7.0], [9.34259, 6.161259, 8.520992], [0.0, 5.563575, 7.760496], [2.885926, 2.781787, 7.760496], [5.087041, 3.379472, 7.0], [0.684812, 2.184104, 8.520992], [2.201115, 4.965891, 7.0], [3.570738, 0.597684, 8.520992], [5.771852, 5.563575, 7.760496], [8.657778, 2.781787, 7.760496], [-0.684811, 3.379472, 7.0], [6.456664, 2.184104, 8.520992], [7.972967, 4.965891, 7.0], [9.34259, 0.597684, 8.520992], [0.0, 0.0, 7.760496], [-2.885926, 13.908937, 7.760496], [-0.684811, 14.506621, 7.0], [6.456664, 13.311253, 8.520992], [-3.570737, 16.093041, 7.0], [-2.201114, 11.724834, 8.520992], [5.771852, 0.0, 7.760496], [2.885926, 13.908937, 7.760496], [5.087041, 14.506621, 7.0], [0.684812, 13.311253, 8.520992], [2.201115, 16.093041, 7.0], [3.570738, 11.724834, 8.520992], [4.157901, 11.297149, 14.929515], [4.157901, 13.522579, 13.363253], [2.233951, 12.409864, 11.796992], [6.081852, 7.959004, 14.929515], [6.081852, 10.184434, 13.363253], [4.157901, 9.071719, 11.796992], [8.005802, 4.620859, 14.929515], [8.005802, 6.84629, 13.363253], [6.081852, 5.733574, 11.796992], [9.929753, 1.282714, 14.929515], [9.929753, 3.508145, 13.363253], [8.005802, 2.39543, 11.796992], [0.31, 11.297149, 14.929515], [0.31, 13.522579, 13.363253], [-1.613951, 12.409864, 11.796992], [2.233951, 7.959004, 14.929515], [2.233951, 10.184434, 13.363253], [0.31, 9.071719, 11.796992], [4.157901, 4.620859, 14.929515], [4.157901, 6.84629, 13.363253], [2.233951, 5.733574, 11.796992], [6.081852, 1.282714, 14.929515], [6.081852, 3.508145, 13.363253], [4.157901, 2.39543, 11.796992], [2.233951, 14.635293, 14.929515], [8.005802, 0.17, 13.363253], [0.31, 15.748009, 11.796992], [-3.537901, 11.297149, 14.929515], [-3.537901, 13.522579, 13.363253], [6.081852, 12.409864, 11.796992], [-1.613951, 7.959004, 14.929515], [-1.613951, 10.184434, 13.363253], [8.005802, 9.071719, 11.796992], [0.31, 4.620859, 14.929515], [0.31, 6.84629, 13.363253], [-1.613951, 5.733574, 11.796992], [2.233951, 1.282714, 14.929515], [2.233951, 3.508145, 13.363253], [0.31, 2.39543, 11.796992], [-1.613951, 14.635293, 14.929515], [4.157901, 0.17, 13.363253], [-3.537901, 15.748009, 11.796992], [6.081852, 14.635293, 14.929515], [0.31, 0.17, 13.363253], [4.157901, 15.748009, 11.796992]]}, "relaxed": {"symbols": ["Pd", "Pd", "Se", "Se", "Se", "Se", "Pd", "Pd", "Se", "Se", "Se", "Se", "Pd", "Pd", "Se", "Se", "Se", "Se", "Pd", "Pd", "Se", "Se", "Se", "Se", "Pd", "Pd", "Se", "Se", "Se", "Se", "Pd", "Pd", "Se", "Se", "Se", "Se", "Se", "Zr", "Se", "Se", "Zr", "Se", "Se", "Zr", "Se", "Se", "Zr", "Se", "Se", "Zr", "Se", "Se", "Zr", "Se", "Se", "Zr", "Se", "Se", "Zr", "Se", "Se", "Zr", "Se", "Se", "Zr", "Se", "Se", "Zr", "Se", "Se", "Zr", "Se", "Se", "Zr", "Se", "Se", "Zr", "Se", "Se", "Zr", "Se"], "cell": [[11.543704, 0.0, 0.0], [-5.771852, 16.690724, 0.0], [0.0, 0.0, 21.974525]], "positions": [[0.104612, 11.10445, 8.098884], [2.996491, 8.302924, 7.956266], [5.180574, 8.933956, 7.123869], [0.779505, 7.645036, 8.675], [2.31185, 10.542342, 7.290331], [3.689421, 6.041098, 8.550195], [5.892438, 11.108188, 7.955726], [-2.773768, 8.312936, 7.863907], [-0.542412, 8.943033, 7.173414], [6.557374, 7.684079, 8.60637], [-3.446077, 10.537804, 7.109704], [9.422734, 6.050485, 8.485982], [0.114272, 5.516065, 7.708145], [3.005025, 2.780489, 7.707666], [5.221183, 3.309798, 6.892785], [0.778765, 2.245818, 8.463738], [2.337785, 4.985738, 6.896195], [3.640822, 0.621872, 8.647771], [5.891081, 5.519869, 7.700077], [8.771403, 2.789757, 7.697242], [-0.569481, 3.335758, 6.831], [6.558931, 2.267823, 8.565531], [8.087552, 4.977499, 6.831879], [9.46666, 0.654773, 8.629673], [0.113623, -0.007178, 7.842025], [-2.769648, 13.886135, 7.985813], [-0.535361, 14.445808, 7.250181], [6.549859, 13.334824, 8.715755], [-3.434885, 16.055727, 7.096142], [-2.157228, 11.653083, 8.779499], [5.878475, -0.002906, 7.971712], [2.997532, 13.88795, 8.068454], [5.168791, 14.461239, 7.1422], [0.778472, 13.320149, 8.892331], [2.302039, 16.053801, 7.19814], [3.717486, 11.680561, 8.835514], [4.076653, 11.287697, 14.961764], [4.071852, 13.532629, 13.457165], [2.141818, 12.433792, 11.920457], [5.982607, 7.945603, 14.895865], [5.993683, 10.184778, 13.392642], [4.05895, 9.111453, 11.818217], [7.895997, 4.634036, 14.885419], [7.920083, 6.866724, 13.353824], [6.006524, 5.757954, 11.778156], [9.83607, 1.296034, 14.912235], [9.845465, 3.52249, 13.386371], [7.94492, 2.400261, 11.813788], [0.227679, 11.315705, 14.978169], [0.223151, 13.555461, 13.463589], [-1.689468, 12.447802, 11.925318], [2.170952, 7.950584, 14.91802], [2.143708, 10.197123, 13.421327], [0.212019, 9.122424, 11.879833], [4.076387, 4.635347, 14.856785], [4.068494, 6.863406, 13.317621], [2.112341, 5.761766, 11.809477], [5.984004, 1.316926, 14.869651], [5.995062, 3.524935, 13.315637], [4.063468, 2.412009, 11.774406], [2.14911, 14.689541, 14.966675], [7.920103, 0.184271, 13.36043], [0.231021, 15.736317, 11.827629], [-3.640025, 11.304047, 14.960686], [-3.628879, 13.542827, 13.443226], [5.987139, 12.425527, 11.91019], [-1.716457, 7.959365, 14.936683], [-1.700571, 10.205856, 13.440986], [7.937153, 9.114227, 11.843714], [0.237604, 4.629321, 14.912531], [0.220835, 6.872127, 13.397995], [-1.682876, 5.755156, 11.854945], [2.160903, 1.30824, 14.881887], [2.141643, 3.525914, 13.337461], [0.2038, 2.397497, 11.841609], [-1.708396, 14.704091, 14.94999], [4.068443, 0.190715, 13.330217], [-3.642263, 15.725158, 11.830342], [5.997649, 14.677475, 14.968642], [0.220874, 0.177047, 13.372039], [4.075261, 15.715067, 11.854189]]}}, "notes_on_the_results": {"warnings": ["One barrier is too near zero for this method to settle the type of alignment.", "In this cell PdSe₂ ripples by 0.5 Å from crest to trough, in r²SCAN+rVV10. The spacing is between the faces' mean heights, and the binding is against the sheets held in that shape. The cell compresses that sheet, which probably enlarges the ripple."]}, "run_times": ["relaxation in r²SCAN+rVV10, in our DFT code (81 atoms): 117 s on 16 vCPUs (AMD EPYC).", "single point in r²SCAN+rVV10, in our DFT code, 3 runs (36 to 81 atoms): 21 to 60 s each on 16 vCPUs (AMD EPYC, Intel Xeon)."]}